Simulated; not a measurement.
{"formula": "C6PF15", "space_group": "R-3", "property": "electric field gradients and quadrupole couplings", "method": {"name": "r²SCAN+rVV10", "program": "dft", "known_error": "In our tests on 74 crystals, 83 quadrupole couplings of various elements lay typically 10% from the measured ones, and within 25% four times in five, though small ones can be far off."}, "notes": ["The gradients are for atoms at rest. Vzz is the tensor's principal value of largest size. A site's number counts its element's sites in the structure's order.", "The remaining notes are on the crystal's structure and ground state.", "In a crystal of molecules, the gap in r²SCAN+rVV10 was typically 35 to 45% narrower than by G₀W₀ in our tests."], "caution": "Some of these results are doubtful; see the notes after them.", "structure": {"cell": {"a": 13.198, "c": 10.484}, "sites": [["C", "18f", 0.0057, 0.1299, 0.2267], ["C", "18f", 0.0547, 0.8175, 0.6919], ["P", "6c", 0, 0, 0.3146], ["F", "18f", 0.0025, 0.2212, 0.4185], ["F", "18f", 0.0087, 0.6136, 0.4198], ["F", "18f", 0.0433, 0.8955, 0.8901], ["F", "18f", 0.0658, 0.5014, 0.3336], ["F", "18f", 0.097, 0.8814, 0.2138]], "relaxed_in": "r²SCAN+rVV10", "starting_structure": "a measured one from the Crystallography Open Database"}, "values": {"sites": {"C1": {"Vzz_1e21_V_per_m2": -3.91, "asymmetry": 0.8, "Vzz_axis": "at 90° to its shortest bond (to F)"}, "C2": {"Vzz_1e21_V_per_m2": -3.61, "asymmetry": 0.03, "Vzz_axis": "at 69° to its shortest bond (to F)"}, "P": {"Vzz_1e21_V_per_m2": -14.4, "asymmetry": 0.0}, "F1": {"Vzz_1e21_V_per_m2": 27.4, "asymmetry": 0.01}, "F2": {"Vzz_1e21_V_per_m2": 27.6, "asymmetry": 0.0}, "F3": {"Vzz_1e21_V_per_m2": 28.4, "asymmetry": 0.06}, "F4": {"Vzz_1e21_V_per_m2": 27.3, "asymmetry": 0.02}, "F5": {"Vzz_1e21_V_per_m2": 28.5, "asymmetry": 0.07}}}, "ground_state": {"method": "r²SCAN+rVV10", "program": "dft", "energy_above_hull_meV_per_atom": 361, "magnetic_order": "none"}, "notes_on_the_results": {"notes": ["By Löwdin's projections, C1's p orbital along the axis of Vzz holds 1.08 electrons, and the two across it 0.74 each on average; C2's p orbital along the axis of Vzz holds 0.92 electrons, and the two across it 0.67 each on average. These counts move charge from anions to cations, so they compare only between sites with like neighbours, and to about 0.03 electron. In our tests such counts followed large changes of a gradient, but not always those of about 10%.", "Where the asymmetry is near 1, Vzz's sign and axis say little.", "The remaining notes are on the crystal's structure and ground state.", "Its volume ends 7% smaller than in the measured structure from which it began. The calculation leaves out thermal and zero-point expansion."]}, "run_times": {"this_property": ["r²SCAN+rVV10 single point with electric field gradients (44 atoms, 100 k-points): 23 s on 16 vCPUs (Intel Xeon).", "r²SCAN+rVV10 single point (44 atoms, 100 k-points): 29 s on 16 vCPUs (Intel Xeon).", "Together these used 14 vCPU-minutes."]}}